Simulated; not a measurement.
{"formula": "BaGd2CoO5", "space_group": "Immm", "property": "band gap and magnetic moments under pressure", "method": {"name": "r²SCAN+U (U = 2.3 eV on Co), from cells of slightly less and more volume with the shape and atoms relaxed, at 0 K", "program": "dft", "known_error": "In our tests of r²SCAN on nine mostly stiff crystals without moments, the gap's dE/d ln V was on average 1.0 eV from the measured one and its dE/dP 7 meV per GPa, though a soft crystal's error per GPa can be many times that, and those tests say nothing of a magnet's slopes."}, "notes": ["The remaining notes are on the crystal's structure and ground state.", "In our tests on oxides, the gap in r²SCAN with a U missed measured ones by 0.5 eV on average, and was about as often too wide as too narrow.", "r²SCAN+U can choose the wrong magnetic order, or give one to a crystal that really has none."], "values": {"gap_slope_with_pressure_meV_per_GPa": -28.9, "gap_slope_with_log_volume_eV": 3.97, "least_direct_gap_slope_with_log_volume_eV": 3.97, "log_moment_slope_with_log_volume": 0.03, "hydrostatic_bulk_modulus_GPa": 137}, "structure": {"cell": {"a": 3.779, "b": 5.841, "c": 11.611}, "sites": [["Ba", "2a", 0, 0, 0], ["Gd", "4j", 0.5, 0, 0.2964], ["Co", "2c", 0.5, 0.5, 0], ["O", "2d", 0.5, 0, 0.5], ["O", "8l", 0, 0.242, 0.3512]], "relaxed_in": "r²SCAN+U (U = 2.3 eV on Co)", "starting_structure": "a measured one from the Crystallography Open Database"}, "ground_state": {"method": "r²SCAN+U", "program": "dft", "energy_above_hull_meV_per_atom": 0, "band_gap_eV": 2.33, "magnetic_order": "antiferromagnetic"}, "notes_on_the_results": {"notes": ["With 2% less and more volume (steps of 0.02 in ln V), and the shape and atoms relaxed, in the same magnetic order, the pressure changes by +2.86 and −2.62 GPa, which is a bulk modulus of 137 GPa. Each 1% of volume changes a by 0.30%, b by 0.37% and c by 0.34%.", "The r²SCAN+U gap changes by −81 meV when squeezed and by +78 meV when stretched, so dE/d ln V is 3.97 eV and dE/dP is −28.9 meV per GPa.", "The gap stays direct, so the least direct gap has nearly the same slope.", "The integral of the spin density's size, which is 1.89 μB per atom, changes by −0.05% when squeezed and by +0.05% when stretched, so d ln m/d ln V is 0.03."]}, "run_times": {"this_property": ["r²SCAN+U relaxation in a fixed cell, 7 runs (18 atoms, 180 k-points, spin-polarised): from 21 s (1 step) to 43 s (3 steps) on 16 vCPUs (AMD EPYC), summing to 3.7 min.", "r²SCAN+U single point with band energies, 3 runs (18 atoms, 180 k-points, bands at 47 k-points, spin-polarised): 24 to 34 s each on 16 vCPUs (AMD EPYC), summing to 87 s.", "Together these used 82 vCPU-minutes."]}}